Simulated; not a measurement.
{"formula": "K2PI5", "space_group": "I4mm", "property": "electric field gradients and quadrupole couplings", "method": {"name": "r²SCAN+rVV10", "program": "dft", "known_error": "In our tests on 74 crystals, 83 quadrupole couplings of various elements lay typically 10% from the measured ones, and within 25% four times in five, though small ones can be far off."}, "notes": ["The gradients are for atoms at rest. Vzz is the tensor's principal value of largest size. A coupling is the size of eQVzz/h, for the isotope's tabulated quadrupole moment Q (Stone, IAEA, INDC(NDS)-0833, 2021). A site's number counts its element's sites in the structure's order.", "Spin–orbit coupling is left out, which can move the gradients at and beside I. In our tests it moved some heavy elements' by next to nothing, and Bi's in Bi₂Se₃ by over half.", "The remaining notes are on the crystal's structure and ground state.", "The gap of a halide in r²SCAN+rVV10 is typically 25 to 35% too narrow, by our tests.", "With spin–orbit coupling a gap in r²SCAN+rVV10 is usually too narrow, so it needn't be nearer the real one than the gap without."], "values": {"sites": {"K": {"Vzz_1e21_V_per_m2": -0.168, "asymmetry": 0.09, "isotope": "39K", "quadrupole_coupling_size_MHz": 0.246, "highest_NQR_line_MHz": 0.123}, "P": {"Vzz_1e21_V_per_m2": -2.99, "asymmetry": 0.0}, "I1": {"Vzz_1e21_V_per_m2": 96.2, "asymmetry": 0.0, "Vzz_axis": "along c (towards a neighbouring P)", "isotope": "127I", "quadrupole_coupling_size_MHz": 1601, "highest_NQR_line_MHz": 480}, "I2": {"Vzz_1e21_V_per_m2": 44.6, "asymmetry": 0.02, "Vzz_axis": "towards a neighbouring P", "isotope": "127I", "quadrupole_coupling_size_MHz": 743, "highest_NQR_line_MHz": 223}}}, "structure": {"cell": {"a": 8.34, "c": 9.588}, "sites": [["K", "4b", 0, 0.5, 0], ["P", "2a", 0, 0, 0.2308], ["I", "2a", 0, 0, -0.0248], ["I", "8c", 0.2372, 0.2372, 0.2513]], "relaxed_in": "r²SCAN+rVV10", "starting_structure": "a guess, made by putting other elements into a known structure and scaling its cell"}, "ground_state": {"method": "r²SCAN+rVV10", "program": "dft", "energy_above_hull_meV_per_atom": 69, "magnetic_order": "none"}, "notes_on_the_results": {"notes": ["By Löwdin's projections, I1's p orbital along the axis of Vzz holds 1.21 electrons, and the two across it 1.92 each on average; I2's p orbital along the axis of Vzz holds 1.55 electrons, and the two across it 1.93 each on average. These counts move charge from anions to cations, so they compare only between sites with like neighbours, and to about 0.03 electron. In our tests such counts followed large changes of a gradient, but not always those of about 10%."]}, "run_times": {"this_property": ["r²SCAN+rVV10 single point with electric field gradients (8 atoms, 5×5×5 k-mesh): 29 s on 4 vCPUs (Intel Xeon).", "r²SCAN+rVV10 single point (8 atoms, 5×5×5 k-mesh): 33 s on 4 vCPUs (Intel Xeon).", "Together these used 4.1 vCPU-minutes."]}}